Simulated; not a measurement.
{"formula": "Fe6GeSi", "space_group": "P4/mmm", "property": "magnetic ground state among collinear orders", "method": {"name": "r²SCAN", "program": "dft", "known_error": "On metals of V to Ni other than oxides and halides in our tests, it told rightly whether a magnet has a net moment or is an antiferromagnet in 82 of 96, made strong magnets' net moments 14% too large on average, and gave moments to 13 of 22 that have no magnetic order. Its competing phases and elements may have used any of our builds. Put on one zero, their energies agreed within 0.13 meV per atom in nine of ten, but about one magnetic run in fifty ended in another state."}, "notes": ["The moments are spins alone, and a site's is that within a sphere whose radius is about 0.4 of its atom's shortest bond.", "A label such as Fe1 counts that element's sites, in the structure's order.", "Moments that are too large can reverse the polarisation's sign, as they do in iron.", "r²SCAN puts the magnetic metals Cr, Fe and Co too low in energy beside many of their compounds, so one that has been made can seem unstable, most of all where that element is among its competing phases.", "In our tests r²SCAN made most magnetic metals' net moments too large, a few by over half. A weak moment can be several times too large, and even a large one may not be real."], "caution": "Some of these results are doubtful; see the notes after them.", "values": {"magnetic_order": "ferromagnetic", "kind_of_order_is_decided_in_this_method": true, "net_moment_μB_per_formula_unit": 14.25, "magnetisation_T": 1.78, "site_moments_μB": {"Fe1": 2.65, "Fe2": 2.74, "Fe3": 2.38, "Ge": -0.07, "Si": -0.09}, "spin_polarisation_at_fermi_level_percent": -49, "list_of_orders": [{"order": "parallel spins", "energy_meV_per_magnetic_atom": 0}, {"order": "spins opposed in 1/4 of the Fe1–Fe3 pairs at 2.46 Å, 1/4 of the Fe2–Fe3 pairs at 2.51 Å and none of the Fe3–Fe3 pairs at 2.58 Å", "energy_meV_per_magnetic_atom": 74}, {"order": "spins opposed in none of the Fe1–Fe3 pairs at 2.46 Å, half of the Fe2–Fe3 pairs at 2.51 Å and none of the Fe3–Fe3 pairs at 2.58 Å", "energy_meV_per_magnetic_atom": 87}, {"order": "spins opposed in all of the Fe1–Fe3 pairs at 2.46 Å, none of the Fe2–Fe3 pairs at 2.51 Å and none of the Fe3–Fe3 pairs at 2.58 Å", "energy_meV_per_magnetic_atom": 191}]}, "structure": {"cell": {"a": 4.167, "c": 5.363}, "sites": [["Fe", "1a", 0, 0, 0], ["Fe", "1d", 0.5, 0.5, 0.5], ["Fe", "4i", 0, 0.5, 0.2419], ["Ge", "1b", 0, 0, 0.5], ["Si", "1c", 0.5, 0.5, 0]], "relaxed_in": "r²SCAN", "starting_structure": "a calculated one from the Open Quantum Materials Database"}, "ground_state": {"method": "r²SCAN", "program": "dft", "energy_above_hull_meV_per_atom": 40}, "notes_on_the_results": {"notes": ["By their coarse meshes of k-points, the list's energies can be several meV off.", "The polarisation is averaged over about 0.1 eV, and is negative since it favours the minority spin.", "In a separate calculation of its elastic constants at 0 K, a strain lowered the structure's energy, so it came out mechanically unstable. These values are for it undistorted.", "Another structure of this formula, one built by analogy with a form of Ni₆GeSi, in space group P4/mmm too but with its atoms arranged differently, lies 32 meV per atom below the crystal.", "This is the lowest state found from 17 collinear starts. The list's distances and energies, per Fe, are from rougher runs with fewer k-points, on the structure relaxed from parallel spins. With the two compared states relaxed and with the full k-points, the best other state of short period (spins opposed in 1/4 of the Fe1–Fe3 pairs at 2.46 Å, 1/4 of Fe2–Fe3 at 2.51 Å and half of Fe3–Fe3 at 2.58 Å) lies 98 meV per Fe higher. An order that turns over less often, as with two layers up and two down, or unevenly, as with one spin in four, lies closer to parallel spins, at +56 meV per Fe with the full k-points, but isn't counted as the best other state. At least one more order whose period is longer than the shortest in its direction lies closer too, and isn't counted either. The list leaves out further states, from +96 up."]}}